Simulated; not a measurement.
{"formula": "CaFe2Sb2(PO4)6", "space_group": "R-3", "property": "lattice thermal conductivity", "of": {"temperature_K": 600}, "method": {"name": "the phonons' Boltzmann equation with three-phonon, four-phonon and isotope scattering but none by spins, and wave-like tunnelling between branches, on forces from r²SCAN+U", "program": "The DFT code, phono3py 4.13 and FourPhonon 1.3, with our own scripts for the force constants", "known_error": "Our test against measurement left out runs that failed such a check."}, "notes": ["The crystal is taken as perfectly ordered, and any mixing of its elements on one kind of site, as in a solid solution, would usually lower the conductivity, and greatly if their masses differ widely.", "The forces are those of the antiferromagnetic state that was calculated, at 0 K. Heat that the spins carry is left out, and so is their scattering of phonons. That scattering would lower the lattice's part, above all where the spins are disordered. In our test at 300 K, MnF₂, MnO and MnTe, and NiO and Fe₂O₃ with a U, came out at 0.7 to 1.4 times their measured conductivities, but Cr₂O₃ at 3.4 times.", "An element's sites are numbered in the order in which the structure lists them.", "Wavevectors q are in the reciprocal axes of the conventional cell.", "The values leave out spin–orbit coupling.", "The remaining notes are on the crystal's structure and ground state.", "In our tests on oxides, the gap in r²SCAN with a U missed measured ones by 0.5 eV on average, and was about as often too wide as too narrow.", "r²SCAN+U can choose the wrong magnetic order, or give one to a crystal that really has none."], "caution": "Some of these results are doubtful; see the notes after them.", "values": {"conductivity_W_per_m_K": null}, "structure": {"cell": {"a": 8.283, "c": 22.412}, "sites": [["Ca", "3a", 0, 0, 0], ["Fe", "6c", 0, 0, 0.147], ["Sb", "6c", 0, 0, 0.351], ["P", "18f", 0.0028, 0.2924, 0.7498], ["O", "18f", 0.0087, 0.8055, 0.1928], ["O", "18f", 0.0337, 0.1985, 0.0843], ["O", "18f", 0.0828, 0.2255, 0.6978], ["O", "18f", 0.0873, 0.2219, 0.4008]], "relaxed_in": "r²SCAN+U (U = 2.5 eV on Fe)", "starting_structure": "a calculated one from the Materials Project"}, "ground_state": {"method": "r²SCAN+U", "program": "dft", "energy_above_hull_meV_per_atom": 0, "magnetic_order": "antiferromagnetic"}, "notes_on_the_results": {"notes": ["The conductivity isn't settled, since the mesh of phonons is too coarse for it.", "The solution itself came to 1.56 W/(m K), as a mean over directions. That and the figures below may be far off, and count as no values. The force constants were fitted to the forces in 48 randomly displaced supercells, with Born charges found by perturbation theory with PBEsol+U, on the crystal as relaxed in that, with a U of 3.5 eV on Fe.", "By direction, the solution came to 1.57 W/(m K) in the plane of a and b, and 1.54 along c. These values by direction aren't settled, since the mesh of phonons is too coarse for them.", "The heat capacity is 2.81 MJ/(m³ K). In displacements as large as classical thermal motion's, the cubic forces are 18% of the harmonic ones. The strongest bonds set that figure, which says little of a loosely held atom. Over all the modes, most of which carry little heat, the phonons' widths are on average 5.8% of their frequencies. Four-phonon collisions make 31% of the scattering of those that carry the heat.", "Half of the heat is carried by phonons below 43 cm⁻¹, and nine tenths below 217, in a spectrum that reaches 1289 and whose widest gap runs from 661 to 921. Half is carried by free paths of over 15 nm, in modes that hold 0.24% of the heat capacity. Half is carried by phonons that are faster than 3.4 km/s, and half by those that live longer than 4.1 ps. These medians follow whichever modes still carry the heat, so more scattering can raise them.", "By frequency, in steps of 50 cm⁻¹ from zero, the shares of the heat are 53, 25, 7, 4, 2, 2, 1 and 2%, with 4% above 400. By branch, counted from the lowest at each wavevector, the first 6 carry 31, 27, 14, 2, 2 and 2%, and the other 99 together 22%.", "These are the 8 modes with the largest shares of the heat on this mesh of 225 wavevectors, each with its number of equivalent wavevectors, its frequency, speed and lifetime, and their joint share: branch 1 at q = (1/5, 0, 0), ×6, 36 cm⁻¹, 3.8 km/s, 13 ps, 11.9%; branch 2 at q = (1/5, 0, 1/3), ×6, 43 cm⁻¹, 3.8 km/s, 8.3 ps, 6.1%; branch 2 at q = (0, 1/5, 1/3), ×6, 39 cm⁻¹, 3.4 km/s, 9.3 ps, 5.5%; branch 2 at q = (1/5, 0, 0), ×6, 38 cm⁻¹, 3.9 km/s, 5.4 ps, 5.1%; branch 1 at q = (1/5, 0, 1/3), ×6, 38 cm⁻¹, 3.6 km/s, 7.5 ps, 5.1%; branch 1 at q = (0, 1/5, 1/3), ×6, 36 cm⁻¹, 3.4 km/s, 8.0 ps, 4.7%; branch 3 at q = (0, 0, 1/3), ×2, 34 cm⁻¹, 6.6 km/s, 8.5 ps, 3.6%; branch 2 at q = (0, 0, 1/3), ×2, 21 cm⁻¹, 4.2 km/s, 18 ps, 3.0%. The modes nearest Γ also stand for the longer waves that the mesh misses, so their shares, and those of the lowest frequencies, depend on the mesh. The four-phonon rates are sampled at random, so the lifetime and share of a mode that is scattered mostly that way can be far off.", "It would be 37% higher without four-phonon scattering, the same with one isotope of each element, and the same by relaxation times. Tunnelling between modes gives 46% of it, or 0.72 W/(m K), which is left out of the shares of the heat above. Our own correction for the longest sound waves, which phono3py's mesh samples poorly, gives 10% of the conductivity. In grains of 100 nm, whose walls scatter every phonon, it is 1.41 W/(m K), or 90% as much. That includes 0.72 W/(m K) of tunnelling, which was calculated again with the walls' scattering added to the modes' widths. Of the heat in those grains, tunnelling aside, half is carried below 54 cm⁻¹ and nine tenths below 256, and the lowest three branches carry 66%. Tunnelling isn't calculated again for the mean values without four-phonon scattering and with one isotope of each element, but is held at 0.72 W/(m K).", "By the fitted force constants, the lowest optical mode at Γ is 84 cm⁻¹, with 88% of its kinetic energy on O (37% on O3 and 31% on O4); and the lowest mode of the waves that double the cell, at q = (1/2, 0, 1/2), is 57 cm⁻¹, with 58% of its kinetic energy on O (22% on O1 and 16% on O3), 16% on Ca and 11% on Sb. A mode can be low because its atoms are heavy, so these shares needn't show which atom is held most loosely.", "At 600 K its phonons are strongly damped. Heat then also shifts their frequencies, which is left out, and can change the value by a third or more.", "A separate calculation of its harmonic spectrum, by frozen waves, found no imaginary mode at its own wavevectors."]}, "run_times": {"this_property": ["Drawing of randomly displaced supercells: 5 s on 4 vCPUs (Intel Xeon).", "r²SCAN+U single point, 52 runs (spin-polarised): from 12 s (140 atoms, 1 k-point) to 71 s (175 atoms, 4 k-points) on 16 vCPUs, summing to 31 min.", "PBEsol+U single point (35 atoms, 25 k-points, spin-polarised): 34 s on 4 vCPUs (AMD EPYC).", "PBEsol+U single point (35 atoms, 98 k-points, spin-polarised): 23 s on 16 vCPUs (AMD EPYC).", "PBEsol+U relaxation (35 atoms, 25 k-points, spin-polarised, 6 steps): 17 s on 16 vCPUs (AMD EPYC).", "PBEsol+U single point with band energies, 3 runs (35 atoms, 98 k-points, spin-polarised): from 47 s to 51 s (both of those: bands at 45 k-points) on 16 vCPUs (AMD EPYC), summing to 2.4 min.", "PBEsol+U DFPT permittivity and Born charges with their ground state (35 atoms, 50 k-points, further k-points of its own for the field's response, spin-polarised): 1.7 min on 16 vCPUs (AMD EPYC).", "phono3py and FourPhonon, phonon Boltzmann transport with three-phonon scattering and randomly sampled four-phonon processes, after a fit of force constants to given forces (35 atoms, 225 three-phonon q-points): 9.0 min on 16 vCPUs (AMD EPYC).", "Together these used 12 vCPU-hours."]}}